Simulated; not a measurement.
{"formula": "AgAlTeSe", "space_group": "I2_12_12_1", "property": "point defect", "of": {"defect": "F on Se's site"}, "method": {"name": "HSE06 supercell at one k-point, with the atoms held where r²SCAN+rVV10 left them after a search in PBEsol, and corrected for its size", "program": "VASP 6.6.1, with our DFT code for the band gap and the permittivities, and pydefect 0.10.1 for the correction"}, "notes": ["Charges from +1 to −1 were calculated, in a supercell of 48 atoms whose images lie 11.4 Å apart. There, at one mean-value k-point, away from Γ, VASP relaxed nine defect structures with PBEsol, and then, with r²SCAN+rVV10, the best at each charge that the defect held. A relaxation stops, often at its first step in the second functional, once it is predicted to gain under 4 meV more in the first or 8 meV in the second, and that gain is counted. One that runs out of steps may have up to 50 meV left. The size correction (after Kumagai and Oba) uses a static permittivity of 8.8 to 9.2 by axis.", "Only the nearest neighbours are listed, so longer bonds may be left out.", "The remaining notes are on the crystal's structure and ground state.", "r²SCAN+rVV10 puts Cu's and Ag's filled d levels too high, so such a compound's gap is typically 0.6 to 1.1 eV too narrow, and can close.", "With spin–orbit coupling a gap in r²SCAN+rVV10 is usually too narrow, so it needn't be nearer the real one than the gap without."], "structure": {"cell": {"a": 6.078, "b": 6.281, "c": 11.382}, "sites": [["Ag", "4c", 0, 0.25, 0.1107], ["Al", "4c", 0, 0.25, 0.6164], ["Te", "4a", 0.7328, 0, 0.25], ["Se", "4b", 0.25, 0.9593, 0]], "relaxed_in": "r²SCAN+rVV10", "starting_structure": "a calculated one, made by putting other elements into a structure from the Materials Project or the Crystallography Open Database and relaxing it with the learned potential PET-OMat"}, "values": {"host_band_gap_eV": 2.07, "stable_charges": [1, -1], "transition_levels": [{"charges": "+1/-1", "above_valence_band_eV": 1.49, "below_conduction_band_eV": 0.58}]}, "ground_state": {"method": "r²SCAN+rVV10", "program": "our DFT code", "energy_above_hull_meV_per_atom": 27, "magnetic_order": "none"}, "notes_on_the_results": {"notes": ["VASP then ran HSE06 on three of the defect's structures and on the perfect cell, with the atoms held. Those are the states that were stable in r²SCAN or might become so, and the hybrid hasn't tested any other charge. The valence-band top is the perfect cell's highest level, moved by r²SCAN's step from its k-point to the true top, and the gap of 2.1 eV is HSE06's by our DFT code. These values leave out spin–orbit coupling, which narrows the ground state's gap by 0.14 eV.", "As the Fermi level rises through the gap, the defect's charge goes from +1 to −1. (+1/−1) lies 1.49 eV above the valence-band top and 0.58 eV below the conduction-band bottom. It takes more than one electron at once (negative U), and there the charge 0 lies 0.55 eV higher by a hydrogen-like estimate.", "Counting from the valence-band top, the study from r²SCAN+rVV10's energies, in the same gap, has (+1/−1) at 1.30 eV.", "At a charge of +1, it has 2 Al at 1.86 Å, where Se had 2 Al at 2.41 Å and 2 Ag at 2.69 Å (of which 2 Ag are now 4.18 to 4.23 Å away), and lies 1.0 Å off the site, and 2 Ag atoms have moved 0.8 Å away from the defect's site. At a charge of −1, it has 2 Al at 1.76 to 1.95 Å, where Se had 2 Al at 2.41 Å and 2 Ag at 2.69 Å (of which 2 Ag are now 3.10 to 3.25 Å away), and lies 1.5 Å off the site, and one Ag atom has moved 1.1 Å towards the defect's site."], "on_the_method": {"known_error": "Twenty donors' levels were 0.13 eV from measured ones on average, but the eight deeper than 0.1 eV were 0.3 off and the worst 1.2."}}, "run_times": {"this_property": ["Our DFT code, r²SCAN single point, 2 runs (8 atoms): 12 s (48 k-points) and 19 s (180 k-points) on 4 vCPUs (AMD EPYC).", "Our DFT code, r²SCAN single point with band energies, 2 runs (8 atoms, 48 k-points): 9 s (bands at 4 k-points) and 21 s (bands at 76 k-points) on 4 vCPUs (AMD EPYC).", "Our DFT code, HSE06 single point with band energies (8 atoms, 48 k-points, bands at 2 k-points): 57 s on 16 vCPUs (AMD EPYC).", "Our DFT code, r²SCAN single point with band energies (8 atoms, 5×5×5 k-mesh, bands at 4 k-points): 12 s on 4 vCPUs (AMD EPYC).", "Our DFT code, r²SCAN DFPT Γ-point phonons, permittivity and Born charges with their ground state (8 atoms, 72 k-points, 6×6×6 k-mesh for the density and further k-points of its own for the field's response): 56 s on 16 vCPUs (AMD EPYC).", "pydefect, finite-size charge corrections, 11 runs: 2 to 3 s each on 4 vCPUs (Intel Xeon), summing to 26 s.", "Its runs, timed or not, include those on the perfect crystal, and the semilocal search for the defect's structures."]}}